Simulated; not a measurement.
{"material": "Ga on InAs(110)", "family": "semiconductors under one contact", "design": {"semiconductor": "InAs", "face": "(110)", "contact": "Ga"}, "name": "Ga on InAs(110)", "semiconductor": "InAs", "semiconductor_face": "(110)", "contact": "Ga", "contact_structure": "α-gallium", "contact_space_group": "Cmce", "spin": "none, so any magnetic order is left out", "terminating_element": null, "segregated_element": null, "method": "Periodic cells of alternating semiconductor and contact, each with two interfaces and its own orientation of the contact, which takes the strain. The learned potential PET-MAD chose each cell's endings and arrangement. Our DFT code then relaxed all but the semiconductor's middle in r²SCAN (PAW, 480 eV). A barrier joins r²SCAN's Fermi level to the bulk's HSE06 band edges through the electrostatic potential in that middle, with spin–orbit coupling in the valence edge. It and the interface energy are means of the cell's two interfaces. The interface energy is against the bulk semiconductor and the strained contact, whose strain energy is the learned potential's, at the chemical potentials given, which are in the middle of any range that is left free, and against the pure element for any added atoms. That with no reservoir has each cell at the potentials that favour it least, of those that the two crystals allow. A relaxation has settled once its forces are under 0.12 eV/Å and the next step promises under 0.03 eV, or once they are under 0.35 eV/Å and two steps have gained under 0.03 eV.", "check_against_measurements": {"summary": "The calculated electron barriers were compared with 84 published values, for cleanly laid metals and a few silicides on 16 semiconductors, and their difference between two semiconductors under one contact was 0.42 eV off (root mean square), or 0.38 eV without two partly finished cases. Diamond, SiC, GaN and ZnO were then set aside, as their barriers had been 0.6 to 1.2 eV off in separate checks of changing the contact, and on the other eleven it was 0.30 eV off, against 0.58 eV for predicting none, with barriers that were 0.16 eV too low on average, and nearly 0.4 eV on ZnS, ZnTe and CdTe. The difference between two contacts on one III–V crystal was worse than predicting none, and so was that between two nitrides or other such compounds on Si or Ge. On Ge, counting a later comparison, six of the seven contacts that were calculated under 0.35 eV measure 0.49 to 0.60. The ordered alloys, InAs, GaSb, AlSb, AlP, BP, BAs, BeTe, CdSe, the polar faces of CdS, compound contacts on any of these but Si and Ge, hole barriers, interface energies and the effect of changing the face are unchecked.", "properties": {"electron barrier": {"bar": "missed, with an error in a change of 0.42 eV, against a bar of 0.40 and 1.50 for predicting no change, once two partly finished cases are counted", "least_change_taken_as_resolved": "0.45 eV"}}, "failed": {"a barrier's change between two contacts on one III–V crystal": "an error in a change of 0.22 eV, against a bar of 0.40 and 0.17 for predicting no change", "a barrier's change between two nitrides or other such compounds on Si or Ge": "an error in a change of 0.36 eV, against a bar of 0.40 and 0.26 for predicting no change"}}, "notes": ["arsenic's chemical potential is against its layers as r²SCAN relaxed them, which lie much further apart than in grey arsenic", "every interface is clean and at 0 K; the search lets the outer 3 to 4 Å of each crystal mix, which for a reactive metal can take up most or all of the contact, as that may be only 11 Å thick", "the search is short and can miss the lowest arrangement, and the barriers have no image lowering or band bending", "the k-mesh is shifted to leave out the zone's centre, so states at a band's very edge aren't sampled; a negative barrier means that the Fermi level lies in the band, and its size is rough", "VASP supplied the band edges' small steps from the k-mesh to the true extrema, and the spin–orbit shift"], "caution": "Some of these results are doubtful; see the notes after them.", "electron_barrier_eV": -0.28, "hole_barrier_eV": 0.53, "hse06_band_gap_eV": 0.25, "interface_energy_J_per_m2": 0.53, "interface_energy_with_no_reservoir_J_per_m2": 0.64, "values_are": "means over the cells", "cells_without_a_result": 0, "barrier_standard_error_eV": 0.07, "barrier_standard_error_is": "from the 0.14 eV by which such a contact's cells usually scatter", "chemical_potentials_against_the_elements_eV": {"In": -0.39, "As": -0.39, "Ga": 0.0}, "cells": [{"contact_face": "(010)", "contact_strains_percent": [2.0, -4.0], "area_angstrom2": 79.1, "formula": "As38Ga63In33", "electron_barrier_eV": -0.32, "hole_barrier_eV": 0.57, "interface_energy_J_per_m2": 0.44, "k_mesh": [4, 2, 1], "largest_force_eV_per_angstrom": 0.062, "relaxation_settled": true, "thickest_mixed_layer_angstrom": 1.9, "contact_atoms": 63, "contact_atoms_over_3.6_angstrom_from_the_semiconductors": 46, "structure_from_the_learned_potential": {"lattice_angstrom": [[0.0, 6.108, 0.0], [-12.957, 0.0, 0.0], [5.433, 2.824, 41.307]], "species": ["Ga", "Ga", "Ga", "Ga", "Ga", "Ga", "Ga", "Ga", "Ga", "Ga", "Ga", "Ga", "Ga", "Ga", "As", "In", "In", "As", "As", "As", "Ga", "As", "As", "In", "In", "As", "In", "As", "In", "As", "In", "As", "In", "In", "As", "In", "As", "In", "As", "In", "As", "In", "As", "In", "As", "In", "As", "In", "As", "In", "As", "In", "As", "In", "As", "In", "As", "In", "As", "In", "As", "In", "As", "In", "As", "In", "As", "In", "As", "In", "As", "In", "In", "As", "As", "In", "In", "As", "As", "In", "As", "Ga", "As", "As", "Ga", "As", "In", "As", "Ga", "Ga", "Ga", "Ga", "Ga", "Ga", "Ga", "Ga", "Ga", "Ga", "Ga", "Ga", "Ga", "Ga", "Ga", "Ga", "Ga", "Ga", "Ga", "Ga", "Ga", "Ga", "Ga", "Ga", "Ga", "Ga", "Ga", "Ga", "Ga", "Ga", "Ga", "Ga", "Ga", "Ga", "Ga", "Ga", "Ga", "Ga", "Ga", "Ga", "Ga", "Ga", "Ga", "Ga", "Ga", "Ga"], "cartesian_positions_angstrom": [[-2.855, 2.952, -15.854], [-5.874, 4.461, -15.556], [-12.423, 5.205, -15.893], [-9.943, 5.158, -15.863], [-5.142, 1.59, -15.81], [-2.735, 6.435, -15.775], [-7.697, 0.479, -15.698], [-0.374, 1.67, -15.544], [-9.348, 2.575, -15.407], [-8.205, 4.584, -14.088], [-3.786, 4.818, -14.234], [-6.849, 2.429, -14.086], [-11.405, 2.399, -13.999], [-1.924, 3.164, -13.47], [-12.822, 4.456, -13.581], [-4.252, 6.043, -11.941], [-8.617, 5.972, -11.893], [-6.466, 1.466, -11.871], [-2.011, 1.434, -11.773], [-10.864, 1.366, -11.842], [-12.887, 6.099, -11.676], [-8.647, 4.542, -9.69], [-4.302, 4.579, -9.735], [-10.821, 3.045, -9.75], [-2.136, 3.06, -9.668], [-0.0, 4.624, -9.716], [-6.468, 3.06, -9.736], [-10.792, 1.538, -7.572], [-8.639, 6.11, -7.549], [-6.474, 1.524, -7.58], [-4.323, 6.101, -7.556], [-2.157, 1.515, -7.539], [0.016, 0.019, -7.529], [-10.797, 3.054, -5.399], [0.0, 4.581, -5.399], [-6.478, 3.054, -5.399], [-8.638, 4.581, -5.399], [-2.16, 3.054, -5.399], [-4.319, 4.581, -5.399], [-8.638, 0.0, -3.239], [-10.797, 1.527, -3.239], [-4.319, 0.0, -3.239], [-6.478, 1.527, -3.239], [0.0, 0.0, -3.239], [-2.16, 1.527, -3.239], [-6.478, 3.054, -1.08], [-8.638, 4.581, -1.08], [-2.16, 3.054, -1.08], [-4.319, 4.581, -1.08], [-10.797, 3.054, -1.08], [0.0, 4.581, -1.08], [-4.319, 0.0, 1.08], [-6.478, 1.527, 1.08], [0.0, 0.0, 1.08], [-2.16, 1.527, 1.08], [-8.638, 0.0, 1.08], [-10.797, 1.527, 1.08], [-2.16, 3.054, 3.239], [-4.319, 4.581, 3.239], [-10.797, 3.054, 3.239], [0.0, 4.581, 3.239], [-6.478, 3.054, 3.239], [-8.638, 4.581, 3.239], [0.0, 0.0, 5.399], [-2.16, 1.527, 5.399], [-8.638, 0.0, 5.399], [-10.797, 1.527, 5.399], [-4.319, 0.0, 5.399], [-6.478, 1.527, 5.399], [-6.489, 3.063, 7.542], [-4.324, 4.574, 7.562], [-2.169, 3.049, 7.549], [-10.788, 3.065, 7.547], [-12.959, 4.577, 7.557], [-8.639, 4.599, 7.571], [-12.958, 0.045, 9.673], [-4.341, 6.049, 9.746], [-6.466, 1.522, 9.714], [-2.197, 1.51, 9.712], [-8.639, 6.104, 9.752], [-10.787, 1.573, 9.753], [-6.536, 2.916, 11.714], [-12.855, 4.494, 11.75], [-8.62, 4.306, 11.767], [-10.788, 3.016, 11.741], [-4.487, 4.443, 11.904], [-2.168, 3.018, 11.892], [-6.685, 1.295, 13.687], [-4.52, 6.045, 13.824], [-12.836, 5.993, 13.669], [-2.197, 1.201, 13.847], [-11.344, 1.866, 13.833], [-8.346, 5.44, 13.912], [-10.432, 5.885, 15.171], [-7.559, 2.906, 15.357], [-1.444, 2.966, 15.54], [-11.997, 3.852, 15.36], [-3.858, 4.368, 15.786], [-1.45, 5.578, 15.7], [-3.821, 1.676, 15.962], [-6.431, 5.15, 15.782], [-9.878, 2.233, 15.914], [-0.912, 0.497, 17.912], [-10.72, 3.585, 17.877], [-7.237, 0.385, 17.775], [-4.208, 3.569, 18.218], [-3.654, 0.011, 17.943], [-0.444, 3.089, 17.911], [-10.062, 0.067, 17.755], [-6.796, 2.993, 17.848], [-12.249, 5.074, 19.36], [-8.963, 1.916, 19.305], [-5.872, 4.978, 19.63], [-2.543, 1.94, 19.439], [-2.006, 4.594, 19.462], [-11.739, 1.521, 19.329], [-8.505, 4.514, 19.221], [-5.326, 1.425, 19.468], [-2.448, 5.037, 21.879], [-12.313, 1.999, 21.747], [-9.006, 4.935, 21.646], [-5.825, 1.724, 21.915], [-5.387, 4.437, 22.038], [-2.046, 1.504, 21.848], [-11.762, 4.648, 21.747], [-8.479, 1.39, 21.722], [-0.85, 3.546, 23.309], [-10.574, 0.473, 23.128], [-7.496, 3.401, 23.314], [-4.168, 0.242, 23.387], [-3.582, 2.983, 23.258], [-0.372, 0.092, 23.384], [-10.148, 3.022, 23.056], [-7.121, -0.081, 23.617]]}, "structure_relaxed_in_r2scan": {"lattice_angstrom": [[0.0, 6.108, 0.0], [-12.957, 0.0, 0.0], [5.431, 2.837, 41.307]], "species": ["Ga", "Ga", "Ga", "Ga", "Ga", "Ga", "Ga", "Ga", "Ga", "Ga", "Ga", "Ga", "Ga", "Ga", "As", "In", "In", "As", "As", "As", "Ga", "As", "As", "In", "In", "As", "In", "As", "In", "As", "In", "As", "In", "In", "As", "In", "As", "In", "As", "In", "As", "In", "As", "In", "As", "In", "As", "In", "As", "In", "As", "In", "As", "In", "As", "In", "As", "In", "As", "In", "As", "In", "As", "In", "As", "In", "As", "In", "As", "In", "As", "In", "In", "As", "As", "In", "In", "As", "As", "In", "As", "Ga", "As", "As", "Ga", "As", "In", "As", "Ga", "Ga", "Ga", "Ga", "Ga", "Ga", "Ga", "Ga", "Ga", "Ga", "Ga", "Ga", "Ga", "Ga", "Ga", "Ga", "Ga", "Ga", "Ga", "Ga", "Ga", "Ga", "Ga", "Ga", "Ga", "Ga", "Ga", "Ga", "Ga", "Ga", "Ga", "Ga", "Ga", "Ga", "Ga", "Ga", "Ga", "Ga", "Ga", "Ga", "Ga", "Ga", "Ga", "Ga", "Ga", "Ga"], "cartesian_positions_angstrom": [[-2.897, 2.959, -15.882], [-5.879, 4.516, -15.624], [-12.467, 5.24, -15.84], [-9.968, 5.261, -15.827], [-5.104, 1.515, -15.742], [-2.684, 6.411, -15.819], [-7.718, 0.532, -15.736], [-0.367, 1.66, -15.533], [-9.353, 2.623, -15.453], [-8.174, 4.625, -14.128], [-3.788, 4.86, -14.267], [-6.833, 2.439, -14.113], [-11.38, 2.357, -14.007], [-1.94, 3.185, -13.496], [-12.793, 4.413, -13.543], [-4.259, 6.044, -11.949], [-8.598, 5.941, -11.905], [-6.48, 1.486, -11.875], [-2.013, 1.429, -11.788], [-10.853, 1.337, -11.831], [-12.897, 6.1, -11.68], [-8.655, 4.536, -9.681], [-4.306, 4.58, -9.73], [-10.828, 3.03, -9.767], [-2.14, 3.053, -9.685], [-0.006, 4.619, -9.717], [-6.471, 3.058, -9.737], [-10.797, 1.541, -7.567], [-8.645, 6.108, -7.559], [-6.476, 1.523, -7.572], [-4.323, 6.099, -7.566], [-2.159, 1.518, -7.539], [0.014, 0.013, -7.541], [-10.797, 3.054, -5.399], [0.0, 4.581, -5.399], [-6.478, 3.054, -5.399], [-8.638, 4.581, -5.399], [-2.16, 3.054, -5.399], [-4.319, 4.581, -5.399], [-8.638, 0.0, -3.239], [-10.797, 1.527, -3.239], [-4.319, 0.0, -3.239], [-6.478, 1.527, -3.239], [0.0, 0.0, -3.239], [-2.16, 1.527, -3.239], [-6.478, 3.054, -1.08], [-8.638, 4.581, -1.08], [-2.16, 3.054, -1.08], [-4.319, 4.581, -1.08], [-10.797, 3.054, -1.08], [0.0, 4.581, -1.08], [-4.319, 0.0, 1.08], [-6.478, 1.527, 1.08], [0.0, 0.0, 1.08], [-2.16, 1.527, 1.08], [-8.638, 0.0, 1.08], [-10.797, 1.527, 1.08], [-2.16, 3.054, 3.239], [-4.319, 4.581, 3.239], [-10.797, 3.054, 3.239], [0.0, 4.581, 3.239], [-6.478, 3.054, 3.239], [-8.638, 4.581, 3.239], [0.0, 0.0, 5.399], [-2.16, 1.527, 5.399], [-8.638, 0.0, 5.399], [-10.797, 1.527, 5.399], [-4.319, 0.0, 5.399], [-6.478, 1.527, 5.399], [-6.491, 3.057, 7.554], [-4.327, 4.574, 7.557], [-2.171, 3.044, 7.563], [-10.786, 3.055, 7.566], [-12.96, 4.576, 7.556], [-8.641, 4.6, 7.569], [-12.96, 0.034, 9.698], [-4.342, 6.036, 9.764], [-6.47, 1.513, 9.708], [-2.201, 1.508, 9.717], [-8.644, 6.091, 9.771], [-10.792, 1.563, 9.759], [-6.557, 2.926, 11.701], [-12.853, 4.483, 11.756], [-8.631, 4.309, 11.77], [-10.791, 2.987, 11.784], [-4.502, 4.436, 11.913], [-2.167, 3.011, 11.916], [-6.711, 1.275, 13.642], [-4.546, 6.074, 13.824], [-12.853, 5.986, 13.689], [-2.245, 1.178, 13.873], [-11.418, 1.878, 13.881], [-8.357, 5.421, 13.951], [-10.433, 5.897, 15.243], [-7.51, 2.917, 15.338], [-1.441, 2.936, 15.46], [-12.031, 3.878, 15.42], [-3.856, 4.382, 15.763], [-1.496, 5.57, 15.695], [-4.045, 1.76, 15.968], [-6.415, 5.157, 15.837], [-9.873, 2.3, 15.852], [-0.868, 0.488, 17.881], [-10.678, 3.569, 17.881], [-7.235, 0.394, 17.838], [-4.157, 3.648, 18.235], [-3.576, 0.023, 17.859], [-0.41, 3.058, 17.869], [-10.03, 0.056, 17.76], [-6.779, 3.005, 17.849], [-12.282, 5.02, 19.349], [-8.996, 1.902, 19.352], [-5.883, 4.972, 19.631], [-2.54, 1.935, 19.388], [-1.982, 4.594, 19.477], [-11.686, 1.476, 19.314], [-8.5, 4.51, 19.231], [-5.25, 1.436, 19.431], [-2.486, 5.057, 21.879], [-12.303, 1.997, 21.686], [-9.046, 4.934, 21.629], [-5.774, 1.75, 21.891], [-5.357, 4.46, 22.033], [-1.979, 1.554, 21.778], [-11.765, 4.649, 21.734], [-8.399, 1.376, 21.748], [-0.834, 3.58, 23.317], [-10.581, 0.461, 23.09], [-7.497, 3.411, 23.31], [-4.183, 0.245, 23.414], [-3.601, 2.902, 23.22], [-0.412, 0.103, 23.379], [-10.173, 3.006, 23.02], [-7.045, -0.072, 23.684]]}}, {"contact_face": "(111)", "contact_strains_percent": [3.3, -2.4], "area_angstrom2": 105.5, "formula": "As53Ga61In49", "electron_barrier_eV": -0.34, "hole_barrier_eV": 0.58, "interface_energy_J_per_m2": 0.56, "rough_electron_barriers_at_the_semiconductors_upper_and_lower_faces_from_the_field_in_its_middle_eV": [-0.39, -0.28], "k_mesh": [4, 2, 1], "largest_force_eV_per_angstrom": 0.062, "relaxation_settled": true, "thickest_mixed_layer_angstrom": 2.0, "contact_atoms": 61, "contact_atoms_over_3.6_angstrom_from_the_semiconductors": 43, "structure_from_the_learned_potential": {"lattice_angstrom": [[-8.638, 0.0, 0.0], [-4.319, -12.216, 0.0], [-3.28, -6.161, 39.164]], "species": ["Ga", "Ga", "Ga", "Ga", "Ga", "Ga", "Ga", "Ga", "Ga", "Ga", "Ga", "Ga", "Ga", "Ga", "Ga", "Ga", "In", "In", "As", "As", "Ga", "As", "As", "Ga", "As", "In", "As", "In", "In", "As", "In", "As", "In", "As", "As", "In", "As", "In", "As", "In", "In", "As", "In", "As", "In", "As", "In", "As", "In", "As", "In", "As", "In", "As", "In", "As", "In", "As", "In", "As", "In", "As", "In", "As", "In", "As", "In", "As", "In", "As", "In", "As", "In", "As", "In", "As", "In", "As", "In", "As", "In", "As", "In", "As", "In", "As", "In", "As", "As", "In", "In", "In", "As", "As", "As", "In", "In", "In", "As", "As", "In", "As", "In", "As", "In", "As", "In", "As", "As", "In", "As", "In", "Ga", "As", "As", "In", "As", "In", "As", "In", "As", "Ga", "Ga", "Ga", "Ga", "Ga", "Ga", "Ga", "Ga", "Ga", "Ga", "Ga", "Ga", "Ga", "Ga", "Ga", "Ga", "Ga", "Ga", "Ga", "Ga", "Ga", "Ga", "Ga", "Ga", "Ga", "Ga", "Ga", "Ga", "Ga", "Ga", "Ga", "Ga", "Ga", "Ga", "Ga", "Ga", "Ga", "Ga", "Ga", "Ga", "Ga", "Ga"], "cartesian_positions_angstrom": [[-4.196, -8.044, -16.832], [-4.621, -3.726, -15.546], [-9.103, -3.959, -15.418], [-7.477, -11.517, -15.631], [-10.457, -8.073, -15.339], [-12.691, -11.706, -15.407], [-6.857, -5.251, -15.596], [-3.833, -1.496, -14.206], [-6.18, -1.234, -15.327], [-8.597, -6.846, -14.16], [-2.24, -3.338, -13.631], [-5.832, -10.028, -14.096], [-4.264, -7.624, -14.197], [-11.649, -9.87, -13.894], [-6.704, -3.372, -13.807], [-8.578, -1.607, -13.786], [-4.261, -0.108, -11.962], [-4.323, -6.191, -11.916], [-2.078, -4.723, -11.65], [-6.314, -10.854, -11.81], [-8.609, -6.083, -11.803], [-10.919, -10.938, -11.828], [-6.532, -4.651, -11.742], [-8.658, -0.174, -11.684], [-8.624, -7.62, -9.861], [-6.456, -9.169, -9.75], [-4.316, -1.518, -9.714], [-2.171, -3.04, -9.6], [-10.79, -9.187, -9.785], [-4.303, -7.657, -9.724], [-6.471, -3.025, -9.635], [-8.644, -1.525, -9.662], [-8.631, -6.16, -7.596], [-6.491, -10.671, -7.572], [-2.146, -4.625, -7.519], [-4.32, 0.011, -7.543], [-10.78, -10.665, -7.582], [-4.315, -6.122, -7.551], [-6.481, -4.615, -7.545], [-4.315, -12.17, -7.522], [-6.478, -3.054, -5.399], [-8.638, -7.635, -5.399], [-2.16, -3.054, -5.399], [-4.319, -7.635, -5.399], [-6.478, -9.162, -5.399], [-4.319, -1.527, -5.399], [-10.797, -9.162, -5.399], [-8.638, -1.527, -5.399], [-4.319, 0.0, -3.239], [-6.478, -4.581, -3.239], [0.0, 0.0, -3.239], [-2.16, -4.581, -3.239], [-4.319, -6.108, -3.239], [-6.478, -10.689, -3.239], [-8.638, -6.108, -3.239], [-10.797, -10.689, -3.239], [-6.478, -9.162, -1.08], [-4.319, -1.527, -1.08], [-10.797, -9.162, -1.08], [-8.638, -1.527, -1.08], [-2.16, -3.054, -1.08], [-4.319, -7.635, -1.08], [-6.478, -3.054, -1.08], [-8.638, -7.635, -1.08], [-4.319, -6.108, 1.08], [-6.478, -10.689, 1.08], [-8.638, -6.108, 1.08], [-10.797, -10.689, 1.08], [-8.638, 0.0, 1.08], [-2.16, -4.581, 1.08], [-4.319, 0.0, 1.08], [-6.478, -4.581, 1.08], [-2.16, -3.054, 3.239], [-4.319, -7.635, 3.239], [-6.478, -3.054, 3.239], [-8.638, -7.635, 3.239], [-10.797, -9.162, 3.239], [-8.638, -1.527, 3.239], [-6.478, -9.162, 3.239], [-4.319, -1.527, 3.239], [-8.638, 0.0, 5.399], [-2.16, -4.581, 5.399], [-4.319, 0.0, 5.399], [-6.478, -4.581, 5.399], [-8.638, -6.108, 5.399], [-10.797, -10.689, 5.399], [-4.319, -6.108, 5.399], [-6.478, -10.689, 5.399], [-8.645, -1.539, 7.55], [-6.485, -3.053, 7.539], [-6.481, -9.14, 7.54], [-10.804, -9.155, 7.544], [-4.316, -1.546, 7.548], [-4.318, -7.621, 7.565], [-8.647, -7.627, 7.568], [-2.159, -3.075, 7.572], [-4.332, -12.199, 9.669], [-8.634, -12.203, 9.665], [-10.796, -10.691, 9.701], [-6.498, -4.564, 9.711], [-4.336, -6.084, 9.712], [-6.485, -10.687, 9.692], [-8.638, -6.111, 9.731], [-2.158, -4.577, 9.779], [-6.487, -2.973, 11.809], [-8.674, -1.466, 11.876], [-10.792, -9.131, 11.828], [-4.33, -1.482, 11.856], [-4.352, -7.684, 11.828], [-6.483, -9.228, 11.881], [-8.6, -7.664, 11.896], [-2.189, -3.017, 11.929], [-4.313, -12.15, 13.78], [-6.381, -4.496, 13.956], [-10.923, -10.758, 13.932], [-4.346, -6.243, 14.018], [-6.439, -10.831, 14.044], [-8.506, -6.142, 14.05], [-2.129, -4.774, 14.002], [-4.376, -0.089, 14.096], [-8.146, -1.306, 15.756], [-6.283, -2.998, 15.873], [-11.466, -9.513, 15.997], [-6.641, -9.584, 16.161], [-4.783, -7.729, 16.233], [-4.05, -1.723, 16.2], [-7.575, -7.114, 16.336], [-2.345, -4.659, 16.43], [-9.138, -9.235, 16.876], [-1.569, -2.166, 16.73], [-12.28, -12.228, 17.824], [-10.31, -6.927, 17.598], [-4.686, -9.827, 18.034], [-3.34, -0.799, 18.459], [-6.803, -3.484, 18.37], [-4.005, -7.269, 18.587], [-7.249, -10.453, 18.63], [-5.84, -1.194, 18.974], [-9.313, -4.037, 18.38], [-4.268, -3.913, 17.826], [-7.678, -6.098, 18.675], [-10.363, -10.724, 18.697], [-0.933, -1.134, 19.394], [-11.306, -10.713, 21.191], [-2.697, -3.155, 19.953], [-5.371, -5.364, 19.696], [-8.873, -8.451, 19.386], [-4.496, -8.951, 20.74], [-7.034, -11.814, 20.992], [-6.347, -2.874, 21.217], [-9.632, -5.376, 20.675], [-7.033, -9.19, 21.223], [-5.136, -0.428, 21.352], [-8.871, -2.798, 21.374], [-3.135, -6.682, 20.981], [-7.287, -6.592, 21.241], [-9.892, -8.578, 21.677], [-0.279, -0.093, 21.71], [-4.284, -4.398, 21.861], [-6.0, -11.655, 23.856], [-5.617, -1.909, 23.703], [-8.918, -4.766, 23.255], [-4.839, -7.651, 23.164]]}, "structure_relaxed_in_r2scan": {"lattice_angstrom": [[-8.638, 0.0, 0.0], [-4.319, -12.216, 0.0], [-3.3, -6.254, 39.273]], "species": ["Ga", "Ga", "Ga", "Ga", "Ga", "Ga", "Ga", "Ga", "Ga", "Ga", "Ga", "Ga", "Ga", "Ga", "Ga", "Ga", "In", "In", "As", "As", "Ga", "As", "As", "Ga", "As", "In", "As", "In", "In", "As", "In", "As", "In", "As", "As", "In", "As", "In", "As", "In", "In", "As", "In", "As", "In", "As", "In", "As", "In", "As", "In", "As", "In", "As", "In", "As", "In", "As", "In", "As", "In", "As", "In", "As", "In", "As", "In", "As", "In", "As", "In", "As", "In", "As", "In", "As", "In", "As", "In", "As", "In", "As", "In", "As", "In", "As", "In", "As", "As", "In", "In", "In", "As", "As", "As", "In", "In", "In", "As", "As", "In", "As", "In", "As", "In", "As", "In", "As", "As", "In", "As", "In", "Ga", "As", "As", "In", "As", "In", "As", "In", "As", "Ga", "Ga", "Ga", "Ga", "Ga", "Ga", "Ga", "Ga", "Ga", "Ga", "Ga", "Ga", "Ga", "Ga", "Ga", "Ga", "Ga", "Ga", "Ga", "Ga", "Ga", "Ga", "Ga", "Ga", "Ga", "Ga", "Ga", "Ga", "Ga", "Ga", "Ga", "Ga", "Ga", "Ga", "Ga", "Ga", "Ga", "Ga", "Ga", "Ga", "Ga", "Ga"], "cartesian_positions_angstrom": [[-4.053, -7.992, -16.872], [-4.625, -3.749, -15.601], [-9.081, -4.001, -15.489], [-7.669, -11.639, -15.527], [-10.384, -8.075, -15.345], [-12.774, -11.696, -15.411], [-6.816, -5.256, -15.603], [-3.944, -1.621, -14.121], [-6.202, -1.181, -15.389], [-8.471, -7.028, -14.142], [-2.135, -3.279, -13.632], [-5.954, -10.109, -14.173], [-4.179, -7.53, -14.206], [-11.751, -9.83, -13.891], [-6.68, -3.314, -13.809], [-8.608, -1.592, -13.793], [-4.3, -0.102, -11.957], [-4.318, -6.152, -11.926], [-2.04, -4.728, -11.683], [-6.364, -10.833, -11.826], [-8.576, -6.106, -11.831], [-10.953, -10.902, -11.831], [-6.529, -4.633, -11.755], [-8.683, -0.132, -11.709], [-8.632, -7.619, -9.85], [-6.462, -9.162, -9.765], [-4.32, -1.522, -9.701], [-2.166, -3.05, -9.636], [-10.808, -9.179, -9.794], [-4.314, -7.637, -9.73], [-6.485, -3.021, -9.651], [-8.655, -1.512, -9.679], [-8.639, -6.16, -7.607], [-6.488, -10.663, -7.573], [-2.151, -4.614, -7.522], [-4.319, 0.013, -7.552], [-10.784, -10.658, -7.58], [-4.322, -6.114, -7.563], [-6.493, -4.605, -7.542], [-4.317, -12.174, -7.542], [-6.478, -3.054, -5.399], [-8.638, -7.635, -5.399], [-2.16, -3.054, -5.399], [-4.319, -7.635, -5.399], [-6.478, -9.162, -5.399], [-4.319, -1.527, -5.399], [-10.797, -9.162, -5.399], [-8.638, -1.527, -5.399], [-4.319, 0.0, -3.239], [-6.478, -4.581, -3.239], [0.0, 0.0, -3.239], [-2.16, -4.581, -3.239], [-4.319, -6.108, -3.239], [-6.478, -10.689, -3.239], [-8.638, -6.108, -3.239], [-10.797, -10.689, -3.239], [-6.478, -9.162, -1.08], [-4.319, -1.527, -1.08], [-10.797, -9.162, -1.08], [-8.638, -1.527, -1.08], [-2.16, -3.054, -1.08], [-4.319, -7.635, -1.08], [-6.478, -3.054, -1.08], [-8.638, -7.635, -1.08], [-4.319, -6.108, 1.08], [-6.478, -10.689, 1.08], [-8.638, -6.108, 1.08], [-10.797, -10.689, 1.08], [-8.638, 0.0, 1.08], [-2.16, -4.581, 1.08], [-4.319, 0.0, 1.08], [-6.478, -4.581, 1.08], [-2.16, -3.054, 3.239], [-4.319, -7.635, 3.239], [-6.478, -3.054, 3.239], [-8.638, -7.635, 3.239], [-10.797, -9.162, 3.239], [-8.638, -1.527, 3.239], [-6.478, -9.162, 3.239], [-4.319, -1.527, 3.239], [-8.638, 0.0, 5.399], [-2.16, -4.581, 5.399], [-4.319, 0.0, 5.399], [-6.478, -4.581, 5.399], [-8.638, -6.108, 5.399], [-10.797, -10.689, 5.399], [-4.319, -6.108, 5.399], [-6.478, -10.689, 5.399], [-8.634, -1.538, 7.547], [-6.475, -3.057, 7.55], [-6.471, -9.14, 7.543], [-10.795, -9.155, 7.55], [-4.309, -1.546, 7.542], [-4.31, -7.619, 7.56], [-8.637, -7.628, 7.56], [-2.15, -3.073, 7.574], [-4.31, -12.209, 9.68], [-8.615, -12.201, 9.664], [-10.781, -10.689, 9.702], [-6.483, -4.568, 9.717], [-4.313, -6.08, 9.713], [-6.462, -10.69, 9.682], [-8.624, -6.124, 9.735], [-2.137, -4.573, 9.77], [-6.448, -2.98, 11.831], [-8.642, -1.474, 11.874], [-10.775, -9.148, 11.854], [-4.299, -1.475, 11.838], [-4.325, -7.674, 11.818], [-6.45, -9.225, 11.876], [-8.58, -7.671, 11.885], [-2.164, -3.017, 11.93], [-4.259, -12.166, 13.798], [-6.371, -4.497, 13.972], [-10.862, -10.777, 13.948], [-4.341, -6.235, 14.019], [-6.364, -10.82, 14.02], [-8.494, -6.122, 14.031], [-2.124, -4.761, 13.986], [-4.284, -0.088, 14.091], [-8.132, -1.346, 15.769], [-6.286, -3.074, 15.971], [-11.373, -9.435, 15.967], [-6.586, -9.566, 16.136], [-4.73, -7.741, 16.214], [-4.081, -1.714, 16.191], [-7.674, -7.162, 16.302], [-2.39, -4.515, 16.399], [-9.095, -9.253, 17.061], [-1.58, -2.088, 16.789], [-12.332, -12.251, 17.83], [-10.21, -6.737, 17.763], [-4.648, -9.777, 18.07], [-3.5, -0.734, 18.472], [-6.911, -3.466, 18.46], [-3.983, -7.104, 18.514], [-7.208, -10.457, 18.619], [-5.964, -1.151, 19.051], [-9.378, -4.135, 18.437], [-4.417, -4.037, 17.737], [-7.589, -6.161, 18.624], [-10.547, -10.636, 18.775], [-1.073, -1.108, 19.406], [-11.295, -10.802, 21.27], [-2.839, -3.148, 19.867], [-5.424, -5.247, 19.856], [-8.701, -8.387, 19.54], [-4.443, -8.996, 20.677], [-7.075, -11.81, 21.016], [-6.397, -2.945, 21.273], [-9.646, -5.404, 20.741], [-6.951, -9.24, 21.345], [-5.116, -0.509, 21.433], [-8.936, -2.825, 21.397], [-3.182, -6.684, 20.947], [-7.288, -6.614, 21.254], [-9.951, -8.615, 21.705], [-0.309, -0.091, 21.704], [-4.22, -4.335, 21.955], [-5.992, -11.746, 23.883], [-5.45, -1.931, 23.795], [-9.067, -4.782, 23.363], [-4.936, -7.794, 23.194]]}}, {"contact_face": "(110)", "contact_strains_percent": [2.9, -3.5], "area_angstrom2": 79.1, "formula": "As37Ga60In35", "electron_barrier_eV": -0.3, "hole_barrier_eV": 0.55, "interface_energy_J_per_m2": 0.54, "k_mesh": [4, 2, 1], "largest_force_eV_per_angstrom": 0.079, "relaxation_settled": true, "thickest_mixed_layer_angstrom": 0.5, "contact_atoms": 60, "contact_atoms_over_3.6_angstrom_from_the_semiconductors": 46, "structure_from_the_learned_potential": {"lattice_angstrom": [[0.0, 6.108, 0.0], [-12.957, 0.0, 0.0], [-2.3, -3.424, 41.111]], "species": ["Ga", "Ga", "Ga", "Ga", "Ga", "Ga", "Ga", "Ga", "Ga", "Ga", "Ga", "Ga", "Ga", "As", "In", "In", "As", "Ga", "As", "In", "As", "As", "As", "In", "In", "As", "In", "As", "In", "In", "As", "In", "As", "In", "As", "In", "As", "In", "As", "In", "As", "In", "As", "In", "As", "In", "As", "In", "As", "In", "As", "In", "As", "In", "As", "In", "As", "In", "As", "In", "As", "In", "As", "In", "As", "In", "As", "As", "In", "As", "In", "In", "As", "In", "As", "In", "As", "As", "In", "As", "In", "As", "In", "In", "As", "Ga", "As", "Ga", "Ga", "Ga", "Ga", "Ga", "Ga", "Ga", "Ga", "Ga", "Ga", "Ga", "Ga", "Ga", "Ga", "Ga", "Ga", "Ga", "Ga", "Ga", "Ga", "Ga", "Ga", "Ga", "Ga", "Ga", "Ga", "Ga", "Ga", "Ga", "Ga", "Ga", "Ga", "Ga", "Ga", "Ga", "Ga", "Ga", "Ga", "Ga", "Ga", "Ga", "Ga", "Ga", "Ga", "Ga"], "cartesian_positions_angstrom": [[-2.681, 3.036, -15.966], [-6.314, 0.213, -15.799], [-10.684, 4.227, -15.09], [0.825, 0.048, -15.787], [-8.602, 2.747, -15.801], [-1.613, 0.692, -15.136], [-5.05, 4.127, -15.102], [-8.072, 4.838, -14.385], [-11.922, 2.292, -13.973], [-6.597, 2.395, -14.238], [-2.862, 4.91, -14.038], [-12.922, 4.804, -13.595], [-1.529, 2.731, -13.568], [-10.938, 1.391, -11.883], [-8.665, 6.015, -12.02], [-4.203, 6.004, -11.948], [-6.438, 1.415, -11.997], [-12.926, 6.089, -11.501], [-1.996, 1.429, -11.582], [-10.794, 3.042, -9.759], [-8.631, 4.552, -9.812], [-12.927, 4.6, -9.602], [-4.34, 4.577, -9.725], [-6.467, 3.013, -9.819], [-2.154, 3.122, -9.57], [-10.757, 1.539, -7.583], [-8.626, 6.073, -7.589], [-6.498, 1.54, -7.611], [-4.358, 6.11, -7.548], [-12.926, 0.059, -7.481], [-2.174, 1.502, -7.511], [-10.797, 3.054, -5.399], [0.0, 4.581, -5.399], [-6.478, 3.054, -5.399], [-8.638, 4.581, -5.399], [-2.16, 3.054, -5.399], [-4.319, 4.581, -5.399], [-8.638, 0.0, -3.239], [-10.797, 1.527, -3.239], [-4.319, 0.0, -3.239], [-6.478, 1.527, -3.239], [0.0, 0.0, -3.239], [-2.16, 1.527, -3.239], [-6.478, 3.054, -1.08], [-8.638, 4.581, -1.08], [-2.16, 3.054, -1.08], [-4.319, 4.581, -1.08], [-10.797, 3.054, -1.08], [0.0, 4.581, -1.08], [-4.319, 0.0, 1.08], [-6.478, 1.527, 1.08], [0.0, 0.0, 1.08], [-2.16, 1.527, 1.08], [-8.638, 0.0, 1.08], [-10.797, 1.527, 1.08], [-2.16, 3.054, 3.239], [-4.319, 4.581, 3.239], [-10.797, 3.054, 3.239], [0.0, 4.581, 3.239], [-6.478, 3.054, 3.239], [-8.638, 4.581, 3.239], [0.0, 0.0, 5.399], [-2.16, 1.527, 5.399], [-8.638, 0.0, 5.399], [-10.797, 1.527, 5.399], [-4.319, 0.0, 5.399], [-6.478, 1.527, 5.399], [-4.335, 4.558, 7.527], [-2.145, 3.077, 7.522], [-12.941, 4.579, 7.559], [-10.784, 3.053, 7.554], [-6.516, 3.052, 7.559], [-8.644, 4.608, 7.605], [-4.331, 0.07, 9.591], [-2.13, 1.514, 9.657], [-12.936, 6.075, 9.731], [-10.815, 1.527, 9.723], [-6.503, 1.557, 9.758], [-8.662, 0.019, 9.792], [-4.297, 4.616, 11.716], [-2.127, 3.09, 11.754], [-12.906, 4.568, 11.937], [-6.474, 3.092, 11.93], [-10.77, 2.926, 11.963], [-8.675, 4.569, 11.985], [-4.343, 6.149, 13.602], [-2.146, 1.245, 13.81], [-12.912, 6.002, 13.96], [-10.856, 1.349, 14.113], [-6.106, 1.715, 14.169], [-9.396, 5.161, 14.277], [-5.085, 4.056, 15.11], [-2.667, 3.276, 15.296], [-8.151, 1.008, 15.331], [-11.123, 3.764, 15.49], [-0.577, 4.61, 16.097], [-7.379, 4.672, 16.09], [-2.5, 0.449, 16.322], [-10.342, 1.543, 16.635], [-5.197, 1.786, 16.582], [-4.769, 5.53, 17.35], [-1.45, 2.636, 17.601], [-11.346, 5.612, 17.54], [-8.057, 2.685, 17.442], [-3.965, 3.297, 18.276], [-0.791, 0.17, 18.301], [-10.546, 3.364, 18.401], [-7.287, 0.213, 18.142], [-6.115, 2.385, 19.376], [-2.897, 5.527, 19.492], [-12.591, 2.446, 19.507], [-9.317, 5.521, 19.451], [-5.39, 6.102, 20.102], [-2.111, 3.115, 20.212], [-11.831, 6.088, 20.22], [-8.554, 3.083, 20.184], [-6.397, 4.228, 21.393], [-3.202, 1.211, 21.4], [-12.92, 4.284, 21.549], [-9.628, 1.183, 21.376], [-5.682, 1.795, 22.152], [-2.425, 4.919, 22.175], [-12.202, 1.816, 22.121], [-8.866, 4.891, 22.153], [-7.756, 1.024, 23.362], [-4.465, 3.92, 23.278], [-1.172, 0.89, 23.408], [-10.889, 3.891, 23.273], [-7.172, 4.677, 24.219], [-3.684, 1.509, 24.084], [-0.356, 4.739, 24.376], [-10.34, 1.466, 23.965]]}, "structure_relaxed_in_r2scan": {"lattice_angstrom": [[0.0, 6.108, 0.0], [-12.957, 0.0, 0.0], [-2.37, -3.463, 41.128]], "species": ["Ga", "Ga", "Ga", "Ga", "Ga", "Ga", "Ga", "Ga", "Ga", "Ga", "Ga", "Ga", "Ga", "As", "In", "In", "As", "Ga", "As", "In", "As", "As", "As", "In", "In", "As", "In", "As", "In", "In", "As", "In", "As", "In", "As", "In", "As", "In", "As", "In", "As", "In", "As", "In", "As", "In", "As", "In", "As", "In", "As", "In", "As", "In", "As", "In", "As", "In", "As", "In", "As", "In", "As", "In", "As", "In", "As", "As", "In", "As", "In", "In", "As", "In", "As", "In", "As", "As", "In", "As", "In", "As", "In", "In", "As", "Ga", "As", "Ga", "Ga", "Ga", "Ga", "Ga", "Ga", "Ga", "Ga", "Ga", "Ga", "Ga", "Ga", "Ga", "Ga", "Ga", "Ga", "Ga", "Ga", "Ga", "Ga", "Ga", "Ga", "Ga", "Ga", "Ga", "Ga", "Ga", "Ga", "Ga", "Ga", "Ga", "Ga", "Ga", "Ga", "Ga", "Ga", "Ga", "Ga", "Ga", "Ga", "Ga", "Ga", "Ga", "Ga", "Ga"], "cartesian_positions_angstrom": [[-2.609, 3.12, -15.976], [-6.19, 0.2, -15.798], [-10.714, 4.211, -15.142], [0.817, 0.128, -15.749], [-8.591, 2.767, -15.81], [-1.699, 0.653, -15.145], [-5.041, 4.045, -15.192], [-8.228, 4.905, -14.442], [-11.933, 2.265, -14.017], [-6.611, 2.359, -14.27], [-2.964, 4.9, -14.02], [-12.93, 4.797, -13.626], [-1.544, 2.72, -13.574], [-10.924, 1.402, -11.899], [-8.628, 6.044, -12.025], [-4.192, 5.994, -11.927], [-6.414, 1.442, -11.992], [-12.918, 6.102, -11.527], [-2.0, 1.432, -11.564], [-10.802, 3.045, -9.783], [-8.635, 4.561, -9.812], [-12.927, 4.61, -9.615], [-4.338, 4.577, -9.698], [-6.473, 3.021, -9.822], [-2.148, 3.124, -9.576], [-10.755, 1.548, -7.584], [-8.627, 6.071, -7.601], [-6.499, 1.543, -7.602], [-4.354, 6.116, -7.552], [-12.918, 0.054, -7.498], [-2.166, 1.505, -7.504], [-10.797, 3.054, -5.399], [0.0, 4.581, -5.399], [-6.478, 3.054, -5.399], [-8.638, 4.581, -5.399], [-2.16, 3.054, -5.399], [-4.319, 4.581, -5.399], [-8.638, 0.0, -3.239], [-10.797, 1.527, -3.239], [-4.319, 0.0, -3.239], [-6.478, 1.527, -3.239], [0.0, 0.0, -3.239], [-2.16, 1.527, -3.239], [-6.478, 3.054, -1.08], [-8.638, 4.581, -1.08], [-2.16, 3.054, -1.08], [-4.319, 4.581, -1.08], [-10.797, 3.054, -1.08], [0.0, 4.581, -1.08], [-4.319, 0.0, 1.08], [-6.478, 1.527, 1.08], [0.0, 0.0, 1.08], [-2.16, 1.527, 1.08], [-8.638, 0.0, 1.08], [-10.797, 1.527, 1.08], [-2.16, 3.054, 3.239], [-4.319, 4.581, 3.239], [-10.797, 3.054, 3.239], [0.0, 4.581, 3.239], [-6.478, 3.054, 3.239], [-8.638, 4.581, 3.239], [0.0, 0.0, 5.399], [-2.16, 1.527, 5.399], [-8.638, 0.0, 5.399], [-10.797, 1.527, 5.399], [-4.319, 0.0, 5.399], [-6.478, 1.527, 5.399], [-4.336, 4.565, 7.526], [-2.144, 3.083, 7.524], [-12.944, 4.587, 7.558], [-10.788, 3.054, 7.564], [-6.516, 3.058, 7.563], [-8.648, 4.612, 7.595], [-4.341, 0.076, 9.605], [-2.139, 1.521, 9.64], [-12.947, 6.079, 9.745], [-10.83, 1.537, 9.726], [-6.513, 1.566, 9.746], [-8.675, 0.022, 9.791], [-4.306, 4.639, 11.732], [-2.146, 3.112, 11.732], [-12.924, 4.576, 11.934], [-6.473, 3.109, 11.922], [-10.781, 2.935, 11.982], [-8.687, 4.575, 11.952], [-4.357, 6.177, 13.64], [-2.147, 1.269, 13.772], [-12.95, 6.01, 13.97], [-10.892, 1.351, 14.132], [-6.109, 1.771, 14.156], [-9.379, 5.219, 14.25], [-5.032, 4.093, 15.191], [-2.623, 3.258, 15.324], [-8.093, 1.009, 15.396], [-11.047, 3.759, 15.499], [-0.532, 4.608, 16.123], [-7.447, 4.633, 16.077], [-2.479, 0.501, 16.328], [-10.33, 1.517, 16.641], [-5.19, 1.777, 16.561], [-4.728, 5.531, 17.416], [-1.406, 2.614, 17.644], [-11.324, 5.59, 17.541], [-8.029, 2.66, 17.447], [-3.967, 3.263, 18.28], [-0.795, 0.109, 18.29], [-10.532, 3.32, 18.42], [-7.267, 0.173, 18.078], [-6.114, 2.392, 19.39], [-2.874, 5.545, 19.543], [-12.579, 2.499, 19.568], [-9.304, 5.538, 19.416], [-5.399, 6.11, 20.079], [-2.159, 3.12, 20.254], [-11.882, 6.09, 20.201], [-8.589, 3.106, 20.206], [-6.354, 4.223, 21.39], [-3.151, 1.197, 21.441], [-12.841, 4.253, 21.552], [-9.61, 1.165, 21.366], [-5.667, 1.746, 22.136], [-2.425, 4.874, 22.208], [-12.216, 1.731, 22.083], [-8.88, 4.87, 22.174], [-7.749, 1.022, 23.335], [-4.478, 3.92, 23.343], [-1.179, 0.99, 23.447], [-10.904, 3.856, 23.329], [-7.153, 4.609, 24.135], [-3.695, 1.494, 24.051], [-0.448, 4.746, 24.309], [-10.386, 1.433, 23.972]]}}, {"contact_face": "(021)", "contact_strains_percent": [3.4, -3.3], "area_angstrom2": 105.5, "formula": "As53Ga71In52", "electron_barrier_eV": -0.16, "hole_barrier_eV": 0.41, "interface_energy_J_per_m2": 0.6, "k_mesh": [4, 2, 1], "largest_force_eV_per_angstrom": 0.064, "relaxation_settled": true, "thickest_mixed_layer_angstrom": 0.0, "contact_atoms": 71, "contact_atoms_over_3.6_angstrom_from_the_semiconductors": 52, "structure_from_the_learned_potential": {"lattice_angstrom": [[8.638, 0.0, 0.0], [0.0, 12.216, 0.0], [-1.116, -3.272, 42.072]], "species": ["Ga", "Ga", "Ga", "Ga", "Ga", "Ga", "Ga", "Ga", "Ga", "Ga", "Ga", "Ga", "Ga", "Ga", "Ga", "Ga", "Ga", "Ga", "Ga", "Ga", "In", "In", "In", "In", "As", "As", "As", "As", "As", "As", "As", "As", "In", "In", "In", "In", "As", "As", "As", "As", "In", "In", "In", "In", "In", "As", "In", "As", "In", "As", "In", "As", "In", "As", "In", "As", "In", "As", "In", "As", "In", "As", "In", "As", "In", "As", "In", "As", "In", "As", "In", "As", "In", "As", "In", "As", "In", "As", "In", "As", "In", "As", "In", "As", "In", "As", "In", "As", "In", "As", "In", "As", "As", "As", "In", "In", "In", "In", "As", "As", "In", "In", "In", "As", "As", "As", "As", "In", "As", "As", "In", "In", "In", "In", "As", "As", "In", "As", "In", "As", "As", "As", "In", "In", "As", "Ga", "Ga", "Ga", "Ga", "Ga", "Ga", "Ga", "Ga", "Ga", "Ga", "Ga", "Ga", "Ga", "Ga", "Ga", "Ga", "Ga", "Ga", "Ga", "Ga", "Ga", "Ga", "Ga", "Ga", "Ga", "Ga", "Ga", "Ga", "Ga", "Ga", "Ga", "Ga", "Ga", "Ga", "Ga", "Ga", "Ga", "Ga", "Ga", "Ga", "Ga", "Ga", "Ga", "Ga", "Ga", "Ga", "Ga", "Ga", "Ga", "Ga", "Ga"], "cartesian_positions_angstrom": [[5.263, 11.739, -16.096], [0.978, 11.644, -16.138], [7.751, 5.534, -16.195], [3.419, 5.506, -16.204], [3.697, 8.426, -15.686], [8.048, 8.446, -15.695], [0.67, 2.372, -15.68], [5.05, 2.356, -15.763], [5.617, 6.69, -15.226], [1.315, 6.707, -15.22], [7.424, 0.63, -15.211], [3.064, 0.675, -15.211], [4.15, 10.542, -14.084], [8.474, 10.541, -14.081], [4.515, 4.41, -14.114], [0.213, 4.458, -14.088], [6.795, 2.958, -13.878], [2.458, 2.942, -13.833], [6.21, 9.035, -13.91], [1.898, 9.044, -13.878], [4.28, 12.156, -11.925], [8.595, 12.163, -11.915], [4.368, 6.055, -11.943], [0.043, 6.065, -11.917], [6.457, 1.529, -11.891], [2.137, 1.516, -11.853], [2.193, 7.633, -11.877], [6.507, 7.64, -11.891], [4.353, 10.69, -9.717], [0.029, 10.683, -9.718], [4.298, 4.584, -9.734], [8.614, 4.582, -9.721], [6.453, 3.058, -9.708], [2.194, 9.167, -9.7], [6.506, 9.162, -9.704], [2.135, 3.063, -9.692], [2.161, 7.629, -7.556], [6.478, 7.63, -7.557], [6.483, 1.526, -7.56], [2.163, 1.522, -7.553], [0.004, 12.216, -7.554], [4.326, 12.218, -7.552], [8.635, 6.109, -7.553], [4.317, 6.105, -7.558], [2.16, 3.054, -5.399], [0.0, 10.689, -5.399], [2.16, 9.162, -5.399], [0.0, 4.581, -5.399], [6.478, 3.054, -5.399], [4.319, 10.689, -5.399], [6.478, 9.162, -5.399], [4.319, 4.581, -5.399], [4.319, 6.108, -3.239], [2.16, 1.527, -3.239], [4.319, 12.216, -3.239], [2.16, 7.635, -3.239], [0.0, 6.108, -3.239], [6.478, 1.527, -3.239], [0.0, 12.216, -3.239], [6.478, 7.635, -3.239], [6.478, 9.162, -1.08], [4.319, 4.581, -1.08], [6.478, 3.054, -1.08], [4.319, 10.689, -1.08], [2.16, 9.162, -1.08], [0.0, 4.581, -1.08], [2.16, 3.054, -1.08], [0.0, 10.689, -1.08], [0.0, 0.0, 1.08], [6.478, 7.635, 1.08], [0.0, 6.108, 1.08], [6.478, 1.527, 1.08], [4.319, 0.0, 1.08], [2.16, 7.635, 1.08], [4.319, 6.108, 1.08], [2.16, 1.527, 1.08], [2.16, 3.054, 3.239], [0.0, 10.689, 3.239], [2.16, 9.162, 3.239], [0.0, 4.581, 3.239], [6.478, 3.054, 3.239], [4.319, 10.689, 3.239], [6.478, 9.162, 3.239], [4.319, 4.581, 3.239], [4.319, 6.108, 5.399], [2.16, 1.527, 5.399], [4.319, 0.0, 5.399], [2.16, 7.635, 5.399], [0.0, 6.108, 5.399], [6.478, 1.527, 5.399], [0.0, 0.0, 5.399], [6.478, 7.635, 5.399], [8.634, 4.577, 7.547], [4.315, 10.68, 7.553], [2.147, 9.167, 7.547], [6.481, 9.166, 7.548], [2.156, 3.055, 7.551], [6.473, 3.056, 7.55], [4.315, 4.585, 7.553], [8.634, 10.698, 7.58], [8.629, 6.111, 9.69], [4.31, 12.206, 9.708], [4.311, 6.149, 9.682], [6.47, 1.504, 9.697], [2.152, 1.505, 9.699], [2.137, 7.657, 9.718], [6.486, 7.658, 9.723], [8.629, 12.208, 9.76], [8.628, 4.525, 11.818], [4.31, 4.557, 11.796], [2.164, 3.024, 11.844], [2.134, 9.235, 11.843], [6.453, 3.024, 11.841], [6.483, 9.233, 11.851], [4.309, 10.728, 11.9], [8.628, 10.781, 12.011], [8.624, 6.096, 13.922], [2.138, 7.643, 13.953], [4.305, 6.119, 13.902], [6.475, 7.644, 13.967], [2.244, 1.5, 14.05], [6.366, 1.497, 14.045], [4.303, 12.004, 14.243], [-0.015, 0.082, 14.274], [0.002, 4.279, 15.903], [2.155, 3.025, 15.935], [6.497, 3.015, 15.929], [-0.011, 10.033, 16.08], [2.223, 8.775, 16.137], [6.38, 8.793, 16.142], [4.302, 4.731, 16.13], [4.294, 10.287, 16.276], [8.547, 0.252, 17.295], [2.828, 6.834, 17.64], [5.588, 6.879, 17.61], [-0.103, 7.845, 17.805], [5.786, 11.257, 18.185], [-0.097, 5.34, 18.104], [2.082, 1.559, 18.172], [6.472, 1.605, 18.225], [2.938, 11.301, 18.248], [5.92, 4.308, 18.165], [2.712, 4.265, 18.209], [0.083, 10.289, 18.766], [6.109, 7.314, 20.016], [2.44, 7.346, 20.04], [0.004, 1.339, 19.855], [4.307, 1.148, 19.715], [0.1, 4.111, 20.306], [4.37, 3.879, 20.264], [2.176, 9.981, 20.362], [6.468, 9.968, 20.312], [4.314, 8.669, 21.292], [-0.046, 8.098, 20.565], [6.554, 2.515, 20.924], [2.169, 2.46, 20.906], [6.562, 5.278, 21.418], [2.329, 5.273, 21.437], [-0.05, 11.452, 21.277], [4.282, 11.397, 21.306], [0.132, 4.87, 22.924], [4.456, 4.803, 22.945], [2.026, 10.931, 22.856], [6.465, 10.923, 22.83], [2.126, 1.408, 23.22], [6.479, 1.404, 23.204], [4.344, 7.518, 23.508], [0.021, 7.593, 23.124], [6.583, 6.104, 24.058], [2.202, 6.094, 24.076], [-0.05, 12.21, 24.055], [4.273, 12.164, 23.947], [0.057, 2.74, 24.226], [4.388, 2.67, 24.231], [2.027, 8.852, 24.253], [6.514, 8.86, 24.236]]}, "structure_relaxed_in_r2scan": {"lattice_angstrom": [[8.638, 0.0, 0.0], [0.0, 12.216, 0.0], [-1.138, -3.351, 42.164]], "species": ["Ga", "Ga", "Ga", "Ga", "Ga", "Ga", "Ga", "Ga", "Ga", "Ga", "Ga", "Ga", "Ga", "Ga", "Ga", "Ga", "Ga", "Ga", "Ga", "Ga", "In", "In", "In", "In", "As", "As", "As", "As", "As", "As", "As", "As", "In", "In", "In", "In", "As", "As", "As", "As", "In", "In", "In", "In", "In", "As", "In", "As", "In", "As", "In", "As", "In", "As", "In", "As", "In", "As", "In", "As", "In", "As", "In", "As", "In", "As", "In", "As", "In", "As", "In", "As", "In", "As", "In", "As", "In", "As", "In", "As", "In", "As", "In", "As", "In", "As", "In", "As", "In", "As", "In", "As", "As", "As", "In", "In", "In", "In", "As", "As", "In", "In", "In", "As", "As", "As", "As", "In", "As", "As", "In", "In", "In", "In", "As", "As", "In", "As", "In", "As", "As", "As", "In", "In", "As", "Ga", "Ga", "Ga", "Ga", "Ga", "Ga", "Ga", "Ga", "Ga", "Ga", "Ga", "Ga", "Ga", "Ga", "Ga", "Ga", "Ga", "Ga", "Ga", "Ga", "Ga", "Ga", "Ga", "Ga", "Ga", "Ga", "Ga", "Ga", "Ga", "Ga", "Ga", "Ga", "Ga", "Ga", "Ga", "Ga", "Ga", "Ga", "Ga", "Ga", "Ga", "Ga", "Ga", "Ga", "Ga", "Ga", "Ga", "Ga", "Ga", "Ga", "Ga"], "cartesian_positions_angstrom": [[5.257, 11.777, -16.089], [0.95, 11.731, -16.154], [7.792, 5.64, -16.187], [3.432, 5.602, -16.185], [3.658, 8.456, -15.72], [8.022, 8.487, -15.726], [0.732, 2.383, -15.72], [5.08, 2.382, -15.783], [5.64, 6.747, -15.27], [1.34, 6.791, -15.231], [7.401, 0.695, -15.27], [3.054, 0.724, -15.273], [4.16, 10.566, -14.119], [8.492, 10.563, -14.116], [4.49, 4.434, -14.154], [0.185, 4.46, -14.138], [6.773, 2.963, -13.861], [2.448, 2.959, -13.827], [6.215, 9.048, -13.906], [1.916, 9.081, -13.847], [4.282, 12.12, -11.926], [8.601, 12.123, -11.916], [4.358, 6.009, -11.934], [0.032, 6.024, -11.926], [6.457, 1.496, -11.889], [2.136, 1.49, -11.862], [2.185, 7.597, -11.881], [6.496, 7.606, -11.899], [4.339, 10.672, -9.71], [0.018, 10.664, -9.709], [4.304, 4.562, -9.716], [8.619, 4.566, -9.715], [6.462, 3.033, -9.718], [2.184, 9.142, -9.711], [6.495, 9.14, -9.719], [2.14, 3.039, -9.705], [2.162, 7.62, -7.552], [6.48, 7.623, -7.556], [6.478, 1.515, -7.555], [2.158, 1.513, -7.55], [-0.0, 12.206, -7.559], [4.321, 12.208, -7.557], [8.638, 6.101, -7.559], [4.321, 6.099, -7.56], [2.16, 3.054, -5.399], [0.0, 10.689, -5.399], [2.16, 9.162, -5.399], [0.0, 4.581, -5.399], [6.478, 3.054, -5.399], [4.319, 10.689, -5.399], [6.478, 9.162, -5.399], [4.319, 4.581, -5.399], [4.319, 6.108, -3.239], [2.16, 1.527, -3.239], [4.319, 12.216, -3.239], [2.16, 7.635, -3.239], [0.0, 6.108, -3.239], [6.478, 1.527, -3.239], [0.0, 12.216, -3.239], [6.478, 7.635, -3.239], [6.478, 9.162, -1.08], [4.319, 4.581, -1.08], [6.478, 3.054, -1.08], [4.319, 10.689, -1.08], [2.16, 9.162, -1.08], [0.0, 4.581, -1.08], [2.16, 3.054, -1.08], [0.0, 10.689, -1.08], [0.0, 0.0, 1.08], [6.478, 7.635, 1.08], [0.0, 6.108, 1.08], [6.478, 1.527, 1.08], [4.319, 0.0, 1.08], [2.16, 7.635, 1.08], [4.319, 6.108, 1.08], [2.16, 1.527, 1.08], [2.16, 3.054, 3.239], [0.0, 10.689, 3.239], [2.16, 9.162, 3.239], [0.0, 4.581, 3.239], [6.478, 3.054, 3.239], [4.319, 10.689, 3.239], [6.478, 9.162, 3.239], [4.319, 4.581, 3.239], [4.319, 6.108, 5.399], [2.16, 1.527, 5.399], [4.319, 0.0, 5.399], [2.16, 7.635, 5.399], [0.0, 6.108, 5.399], [6.478, 1.527, 5.399], [0.0, 0.0, 5.399], [6.478, 7.635, 5.399], [8.635, 4.578, 7.543], [4.316, 10.688, 7.554], [2.151, 9.174, 7.544], [6.48, 9.174, 7.544], [2.158, 3.059, 7.553], [6.474, 3.058, 7.553], [4.316, 4.587, 7.548], [8.634, 10.702, 7.573], [8.631, 6.115, 9.688], [4.315, 12.211, 9.72], [4.314, 6.15, 9.68], [6.472, 1.517, 9.698], [2.157, 1.516, 9.696], [2.14, 7.661, 9.702], [6.487, 7.664, 9.703], [8.634, 12.22, 9.752], [8.631, 4.541, 11.808], [4.311, 4.572, 11.786], [2.168, 3.035, 11.849], [2.137, 9.235, 11.832], [6.454, 3.037, 11.853], [6.496, 9.238, 11.835], [4.314, 10.727, 11.897], [8.636, 10.789, 11.984], [8.633, 6.1, 13.93], [2.149, 7.64, 13.923], [4.314, 6.119, 13.908], [6.48, 7.636, 13.918], [2.236, 1.51, 14.03], [6.369, 1.504, 14.033], [4.296, 12.029, 14.239], [-0.016, 0.095, 14.252], [0.002, 4.257, 15.874], [2.173, 3.029, 15.945], [6.488, 3.0, 15.951], [-0.026, 10.06, 16.073], [2.199, 8.791, 16.104], [6.378, 8.791, 16.097], [4.32, 4.688, 16.099], [4.302, 10.3, 16.264], [8.658, 0.328, 17.259], [2.844, 6.917, 17.654], [5.56, 6.945, 17.608], [-0.106, 7.826, 17.766], [5.762, 11.256, 18.188], [-0.144, 5.305, 18.107], [2.16, 1.611, 18.212], [6.496, 1.598, 18.21], [2.883, 11.267, 18.208], [5.846, 4.35, 18.216], [2.812, 4.339, 18.242], [0.013, 10.291, 18.757], [6.11, 7.254, 20.031], [2.433, 7.298, 20.07], [0.002, 1.356, 19.853], [4.343, 1.14, 19.749], [0.068, 4.096, 20.348], [4.372, 3.847, 20.335], [2.197, 9.977, 20.373], [6.411, 9.947, 20.317], [4.295, 8.608, 21.325], [-0.048, 8.097, 20.565], [6.538, 2.415, 20.991], [2.168, 2.387, 20.956], [6.564, 5.248, 21.484], [2.245, 5.234, 21.477], [-0.044, 11.476, 21.285], [4.29, 11.414, 21.371], [0.09, 4.872, 23.026], [4.392, 4.798, 22.998], [2.037, 10.944, 22.876], [6.487, 10.925, 22.842], [2.157, 1.454, 23.299], [6.518, 1.426, 23.297], [4.354, 7.549, 23.565], [0.029, 7.641, 23.148], [6.588, 6.101, 24.12], [2.184, 6.08, 24.134], [-0.018, 12.17, 24.114], [4.286, 12.146, 24.032], [0.079, 2.709, 24.26], [4.405, 2.648, 24.259], [2.061, 8.843, 24.247], [6.53, 8.856, 24.232]]}}], "notes_on_the_results": {"notes": ["in cell 1 the two interfaces together are rich in the semiconductor's anions, as the search could choose among a face's endings and add atoms; a real contact with fewer to draw on could have another barrier", "at electron barriers under 0.11 eV the Fermi level is inside r²SCAN's own conduction band, whose electrons may hold the barrier up", "in 2 of its 4 cells the two crystals have mixed, so the interface isn't abrupt: the barrier there is that of the mixed layer found, and not of the contact's own crystal and face, and the interface energy includes the heat of that reaction, as far as this thin cell and short search let it go", "the search could add or remove atoms at the chemical potentials given, as if from a reservoir, and the interface energy includes what that gained; had the two crystals been their only source, with pure elements left over, the same cells would give 0.64 J/m², or less if those elements reacted in turn", "in cell 2 the thin contact has sheared, changed its structure or lost its order, as most atoms in its middle have left its crystal's sites, and the interface energy includes what that gained"]}, "run_times": ["structure search with the learned potential PET-MAD, 8 runs (123 to 176 atoms): 445 to 1,019 s each on 16 vCPUs (AMD EPYC, Intel Xeon).", "r²SCAN relaxation in our DFT code, 2 runs (132 to 134 atoms): 213 to 258 s each on 16 vCPUs (AMD EPYC).", "r²SCAN single point in our DFT code (134 atoms): 682 s on 16 vCPUs (AMD EPYC).", "r²SCAN relaxation in our DFT code, 2 runs (163 to 176 atoms): 177 to 332 s each on 60 vCPUs (AMD EPYC, Intel Xeon).", "r²SCAN single point in our DFT code, 2 runs (163 to 176 atoms): 105 to 130 s each on 60 vCPUs (AMD EPYC, Intel Xeon).", "r²SCAN single point in our DFT code (132 atoms): 127 s on 16 vCPUs (AMD EPYC)."]}